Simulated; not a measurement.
{"formula": "CuGaOS", "space_group": "P2_1/c", "property": "point defect", "of": {"defect": "Ga vacancy"}, "method": {"name": "r²SCAN supercell at one k-point, searched from several starting structures in PBEsol, corrected for its size, and set against HSE06's band edges", "program": "VASP 6.6.1, with our DFT code for the band edges and the permittivity, and pydefect 0.10.1 for the correction"}, "notes": ["Charges from +1 to −3 were calculated, in a supercell of 64 atoms whose images lie 10.5 Å apart. There, at one mean-value k-point, away from Γ, VASP relaxed 26 defect structures with PBEsol, and then, with r²SCAN, the best at each charge that the defect held. A relaxation stops, often at its first step in the second functional, once it is predicted to gain under 4 meV more in the first or 8 meV in the second, and that gain is counted. One that runs out of steps may have up to 50 meV left. The size correction (after Kumagai and Oba) uses a static permittivity of 8.4 to 11.0 by axis, from our DFT code's perturbation theory with r²SCAN. That functional gives this crystal a direct gap of only 0.44 eV, so the permittivity is a rough one, from a coarse k-mesh that avoids the points of high symmetry.", "At a charge of −1 or above, the vacancy's holes can bond the anions around it in many ways. So further starting structures brought those anions together, or moved one towards the empty site. The most promising new structures, if any, were also relaxed in r²SCAN, and count where it finds them clearly lower. A still lower one isn't ruled out.", "The remaining notes are on the crystal's structure and ground state.", "r²SCAN puts Cu's and Ag's filled d levels too high, so such a compound's gap is typically 0.6 to 1.1 eV too narrow, and can close."], "caution": "Some of these results are doubtful; see the notes after them.", "values": {"host_band_gap_eV": 1.34, "stable_charges": [-1, -2, -3], "further_charges_may_be_stable": true, "transition_levels": [{"charges": "-1/-2", "above_valence_band_eV": null, "below_conduction_band_eV": null}, {"charges": "-2/-3", "above_valence_band_eV": 0.68, "below_conduction_band_eV": 0.65}], "formation_energy_with_fermi_level_at_valence_band_top_eV": {"-1": null, "-2": 4.08, "-3": 4.77}, "formation_energy_with_fermi_level_in_mid_gap_eV": 2.75, "growth_for_these_energies": {"favours_the_defect": "most", "chemical_potentials_from_elements_at_0_K_eV": {"Ga": -1.51}, "in_equilibrium_with": ["the phases into which the crystal would decompose, in its place", "elemental Cu", "solid Cu₃S₂ (structure by analogy)", "solid CuGaS₂ from the Materials Project"]}, "unpaired_electrons": {"-2": 1, "-3": 0}}, "structure": {"cell": {"a": 8.685, "b": 5.255, "c": 5.884, "beta": 86.36}, "sites": [["Cu", "4e", 0.0231, 0.2452, 0.4938], ["Ga", "4e", 0.3911, 0.0846, 0.6725], ["O", "4e", 0.468, 0.1907, 0.3785], ["S", "4e", 0.1461, 0.5139, 0.2384]], "relaxed_in": "r²SCAN", "starting_structure": "a calculated one from the Open Quantum Materials Database"}, "ground_state": {"method": "r²SCAN", "program": "our DFT code", "energy_above_hull_meV_per_atom": 90, "magnetic_order": "none"}, "notes_on_the_results": {"notes": ["Aligned by the mean electrostatic potential, HSE06's valence-band top lies 0.66 eV below r²SCAN's, and its conduction-band bottom 0.23 eV above r²SCAN's, whose gap is 0.45 eV with the supercell's settings. Unless it is said below, a deep level stays put while those edges move, so its depth changes by that edge's shift.", "The level (−1/−2) isn't given: a further hole may well be held like the one before it, but this method can't show how deeply. It isn't known whether the defect can turn positive. At a charge of −2 the hole has a wide orbital made of the band's own states, so that hole's energy is counted from the valence-band top, and moves with it from r²SCAN to HSE06.", "At a charge of −3, one O atom nearby moves 1.0 Å away from the site, and then has 2 Ga at 1.83 to 1.87 Å. At a charge of −2, with one unpaired electron and 45% of the atoms' spin on four Cu and one S, one O atom nearby moves 1.0 Å away from the site, and then has 2 Ga at 1.82 to 1.86 Å, while one other O atom moves 0.5 Å.", "These energies put the crystal 90 meV per atom above its competing phases of other formulas, so it is taken as level with them, which narrows the chemical potentials' range or fixes them.", "The following capture's numbers are only for information, and aren't settled, since a carrier has a wide orbital, which so small a cell confines. At a charge of −3 the defect can capture a hole from the valence-band top, which frees 0.68 eV. The atoms then move, by 2.5 amu^½ Å in mass-weighted distance, and give 0.10 eV to phonons, so the emission peaks at 0.58 eV. Of that relaxation, 0.04 eV is the correction for the cell's size, mostly for the ions' polarisation beyond it. The motion and its forces are only those within the cell. They relax too little within the cell for the phonons' energy to be told from noise, but by a classical estimate the band is 0.17 eV wide at half its height at 300 K. As it came, that energy is 31 meV, for a Huang–Rhys factor of 3.2, which is only for information. The two states' parabolas cross 0.87 eV up, which is the classical barrier to capture without light. Any error in HSE06's gap passes into these energies.", "These further numbers aren't settled. By r²SCAN's own states, at −1, −2 and −3, (−1/−2) lies 2.10 eV inside the valence band. A carrier in a wide orbital is counted from its band edge there, and moves with it from r²SCAN to HSE06. The energy of so spread a hole depends on the cell. At its one k-point, the perfect crystal's highest filled level lies 0.06 eV below the valence-band top.", "With the Fermi level at the valence-band top, Cu on Ga's site and a distant vacancy of Cu together cost 1.6 eV less, so there this vacancy may turn into such a pair. Whether a charge more positive than −1 is stable isn't known, since that turns on an energy that this method can't give.", "These numbers aren't settled, and are only for information. With the Fermi level at the valence-band top, the formation energy came out at 3.70 eV or less at a charge of 0 and 3.83 eV or less at −1. A bound isn't a run's energy, but that of the next charge with a weakly bound carrier added.", "O₂ is taken as no richer than at 1000 K and 1 bar, and all else is at 0 K. No growth is in equilibrium with so unstable a crystal. Its own atoms' chemical potentials are on average 0.09 eV higher than those that are used, and one element's may be many times that, which would shift the formation energies, but not the levels.", "The size correction reaches 2.0 eV, so the energy at a charge of −3 is less sure. Only the nearest neighbours are listed, so longer bonds may be left out."], "on_the_method": {"known_error": "This sort of defect wasn't checked systematically, but donors' levels deeper than 0.1 eV were 0.4 eV from measured ones on average, and anion vacancies' 0.6 eV; formation energies were 0.5 eV off for Schottky and Frenkel pairs, nearly all in halides, and a like calculation of neutral oxygen vacancies was 0.8 eV off."}}, "run_times": {"this_property": ["Our DFT code, r²SCAN single point (16 atoms, 36 k-points): 6 s on 4 vCPUs (AMD EPYC 9R45).", "Our DFT code, HSE06 single point (16 atoms, 75 k-points): 1.7 min on 16 vCPUs (Intel Xeon).", "Our DFT code, r²SCAN single point with band energies (16 atoms, 80 k-points, bands at 4 k-points): 20 s on 4 vCPUs (Intel Xeon).", "Our DFT code, r²SCAN DFPT permittivity and Born charges with their ground state (16 atoms, 32 k-points): 90 s on 16 vCPUs (AMD EPYC).", "Our DFT code, r²SCAN DFPT Γ-point phonons with their ground state (16 atoms, 32 k-points): 19 min on 16 vCPUs (Intel Xeon).", "pydefect, finite-size charge corrections, 30 runs: 2 to 4 s each on 4 vCPUs, summing to 84 s.", "Its runs, timed or not, include those on the perfect crystal, and any on an element, but not those behind its hull of competing phases."]}}